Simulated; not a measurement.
{"step": "SiF2* → SiF* + F*", "face": "NiSi(111)", "about": "Part of a network of reactions for the thermal atomic layer deposition of NiSi on itself. The slab was cut from the crystal at rev-vdW-DF2's lattice (a = 5.156, b = 3.364, c = 5.600 Å), and is 8.2 Å thick, with its lowest 57% of atoms held and Ni and Si outermost. In rev-vdW-DF2 it had the lowest surface energy, by only 1 to 3%, of 39 endings of 9 low-index faces that aren't polar, each in its smallest cell, at chemical potentials midway between those of the film's equilibria with its two neighbouring solids. In rev-vdW-DF2's tests of this slab with Cl, CO and an adatom, a finer k-mesh than the energies' moved an energy of adsorption by up to 0.01 eV (0.8%), a wider cell (where the site was the same) by 0.009 eV (0.7%), and more held layers by 0.03 eV (2.3%), where the percentages are of those energies' mean size.", "method": "Plane-wave PAW DFT in our DFT code. rev-vdW-DF2 made the structures and vibrations, from starts that learned potentials proposed, and r²SCAN+rVV10, optB88-vdW and RPBE are single points on those structures. optB88-vdW is close kin to rev-vdW-DF2, so their agreement shows little, and RPBE has no dispersion, so it binds large fragments too weakly. A star marks what is adsorbed. Each fragment is alone in its cell on a clean face, where a film that grows is crowded and rough. Energies are electronic, with no zero-point energy unless they say so. The slab is Ni42Si48, with its lowest 51 atoms held, in a cell of 1.16 nm² by 25 Å, with a dipole correction. Its k-mesh is 2×2 shifted for structures and 3×3 shifted for energies, which are extrapolated from a Gaussian smearing of 0.2 eV. Each energy had a search for lower electronic states. rev-vdW-DF2's also tested for a magnet, and the other methods have spin only where it found one. Wavenumbers are with the slab held still, so by the reduced mass the stretch of a bond to one of its atoms is too low, by up to about half where that atom is much the lighter. Reactants and products are each at their lowest found, and apart, from runs that aren't among those timed here. Free molecules and solids were relaxed in rev-vdW-DF2 too, in cells and meshes of their own, and each method has one cutoff for them and the slab. Atoms count as bonded within 1.22 times the sum of their covalent radii plus 0.1 Å, and hollows of different stacking aren't told apart.", "search": "The learned potential PET-MAD began 18 scans and 40 guesses with the bonds half made, and refined the lowest, which it also tried at 24 other places. Another learned potential climbed from 32 copies of the lowest tops. A second search began from a low pose of SiF2* that DFT had relaxed, and DFT also tried pulling that apart. DFT tried 2 of the lowest paths, and a lower one may exist. Moves between sites and conformers are taken to be faster than the step. One calculator jumped between all these structures, which is the likely cause of any warning on its trajectory's energy.", "known_errors": ["Against 15 barriers of small molecules on Ru, Rh, Ir and NiAl, derived from measurements (three are those of functionals that match molecular beams, one of them RPBE), the mean absolute error was 0.41 eV (46% of the mean size) in rev-vdW-DF2, 0.50 (55%) in r²SCAN+rVV10, 0.35 (39%) in optB88-vdW and 0.16 (18%) in RPBE. On average rev-vdW-DF2 put the 7 from the gas 0.56 eV (77%) too low, the 5 splittings on the surface 0.29 eV (31%) too low and the 3 recombinations 0.28 eV (22%) too high. In rev-vdW-DF2, 29 differences between them of over 0.2 eV (0.87 on average) were 58% off, and 86% had the right sign. So rev-vdW-DF2 missed our pass mark (0.2 eV and 25%, with differences under 50% off and 85% right in sign). RPBE met it. Trends between faces are barely tested. No measured case had a halogen, a precursor or a large ligand, or was on Mo or a silicide.", "A random 162 steps were searched again on PET-MAD alone, about three times as hard and from another seed. In rev-vdW-DF2 its top was over 0.1 eV lower (about 14% of a typical barrier) in 24, and that much higher in 11. Only 10 of the lower ones were converged saddles that lead to the products, and those were at most 0.5 eV lower.", "As a test of the program alone, VASP made r²SCAN+rVV10 single points on the same structures for 1099 steps of smaller fragments without spin. Its barriers differed from our DFT code's by a mean 0.004 eV (0.6% of their mean size), and by at most 0.03."], "outcome": "On the lowest proposed path DFT found no saddle, and its start relaxed straight to the products. The top is no stationary point: DFT relaxed it with its reacting coordinates held where PET-MAD's path was highest, and with springs on any other bond within the adsorbate that was about to part.", "top_above_the_reactants_eV": {"r²SCAN+rVV10": 0.26, "optB88-vdW": 0.48, "RPBE": 0.62}, "top_above_the_free_molecule_eV": {"r²SCAN+rVV10": -2.3, "optB88-vdW": -1.6, "RPBE": -1.11, "signs": "agree"}, "reaction_energy_eV": {"rev-vdW-DF2": -0.63, "r²SCAN+rVV10": -0.83, "optB88-vdW": -0.53, "RPBE": -0.59, "range": "0.30 eV, 47% of their mean size (0.30 eV without RPBE)", "signs": "agree"}, "rates": {"about": "By transition-state theory, at kT/h over the highest in free energy of the top and the two sides, with no tunnelling, diffusion or count of equivalent paths. Where two fragments meet, a constant is per site, and is to be multiplied by both coverages. The adsorbate's atoms vibrate harmonically on a rigid slab, with imaginary modes and those under 50 cm⁻¹ raised to that, which understates the entropy of what is loosely bound.", "°C": [200, 300, 400], "forward": {"rev-vdW-DF2_zero_point_change_to_the_top_eV": -0.03, "rev-vdW-DF2_prefactor_over_the_top_at_300_°C_per_s": "1.3e+12", "log10_rate_constant_per_s": {"rev-vdW-DF2": [8.3, 8.9, 9.4], "r²SCAN+rVV10": [9.6, 10.1, 10.4], "optB88-vdW": [7.3, 8.2, 8.8], "RPBE": [5.8, 6.9, 7.7], "range": [3.8, 3.2, 2.7], "range_without_RPBE": [2.3, 1.9, 1.6]}}, "backward": {"rev-vdW-DF2_zero_point_change_to_the_top_eV": -0.01, "rev-vdW-DF2_prefactor_over_the_top_at_300_°C_per_s": "2.6e+12", "log10_rate_constant_per_s": {"rev-vdW-DF2": [1.7, 3.6, 4.9], "r²SCAN+rVV10": [0.9, 2.9, 4.3], "optB88-vdW": [1.8, 3.6, 5.0], "RPBE": [-0.3, 2.0, 3.5], "range": [2.1, 1.6, 1.5], "range_without_RPBE": [0.9, 0.7, 0.7]}}, "from_the_gas": {"about": "Of an ideal gas that is trapped at every collision, and then either leaves or takes this step, on 15 sites a nm².", "collisions_per_site_and_s_at_10_Pa": [9900.0, 9000.0, 8300.0], "log10_chance_per_collision": {"rev-vdW-DF2": [0.0, 0.0, 0.0], "r²SCAN+rVV10": [0.0, 0.0, 0.0], "optB88-vdW": [0.0, 0.0, 0.0], "RPBE": [0.0, 0.0, 0.0], "range": [0.0, 0.0, 0.0], "range_without_RPBE": [0.0, 0.0, 0.0]}}}, "in_rev-vdW-DF2": {"apart": {"SiF2*": "Si to 2 Si", "F*": "F to 1 Si", "SiF*": "Si to 2 Ni and 3 Si"}, "along_the_path": {"top": {"eV_against_the_top_on_the_structures_mesh": 0.0, "parting_F1–Si2_Å": 1.88, "bonded": "F to 1 Si; Si to 1 Ni and 2 Si"}, "after": {"eV_against_the_top_on_the_structures_mesh": -0.3, "parting_F1–Si2_Å": 3.0, "bonded": "F to 1 Si; Si to 1 Ni and 3 Si"}}, "at_the_top": {"bonds_to_the_slab_Å": {"F1–Si(s)": [1.85], "Si2–Si(s)": [2.35, 2.48], "Si2–Ni(s)": [2.37]}, "own_bonds_Å": {"F1–Si2": 1.88, "Si2–F3": 1.61}, "bader_charge_e": -0.49, "bader_charges_e": {"F1": -0.91, "Si2": 1.27, "F3": -0.85}, "work_function_eV": {"clean": 4.92, "with_it": 5.09}, "d_band_centre_of_the_bonded_atoms_when_clean_eV": -2.02, "largest_move_of_a_slab_atom_Å": 0.85, "wavenumbers_cm-1": "91 119 156 177 191 272 332 422 826", "structure_Å": "F1 0.00 0.00 1.41; Si2 -1.72 0.60 0.95; F3 -2.08 0.73 2.51; Si(s) 1.02 -0.44 -0.07; Si(s) -1.24 2.54 -0.28; Si(s) -2.23 -1.52 -0.23; Ni(s) -3.75 0.29 -0.25"}}, "notes": ["Another path has a saddle in rev-vdW-DF2, at +0.33 eV from this top.", "No barrier was sought between the gas and its adsorbed state."], "notes_on_the_results": {"doubts": ["The top moves an atom of the slab by 0.85 Å, so it doesn't simply lie on the face as that was cut."]}, "run_times": ["a search for a fragment's poses with the learned potential PET-MAD (93 atoms): 796 s on 16 vCPUs (AMD EPYC).", "a search for a step's saddles with the learned potential PET-MAD, 2 runs (93 atoms): 1,298 to 1,339 s each on 16 vCPUs (AMD EPYC, Intel Xeon).", "rev-vdW-DF2 search for a saddle and its ends in our DFT code, with the learned potential PET-MAD choosing the steps, 4 runs (93 atoms): 503 to 2,986 s each on 16 vCPUs (AMD EPYC, Intel Xeon).", "rev-vdW-DF2 relaxation of a slab in our DFT code (90 atoms): 40 s on 16 vCPUs (AMD EPYC).", "rev-vdW-DF2 single point on a slab in our DFT code, with a search for lower electronic states, 3 runs (90 to 93 atoms): 27 to 395 s each on 16 vCPUs (AMD EPYC).", "r²SCAN+rVV10 single point on a slab in our DFT code, with a search for lower electronic states, 2 runs (90 to 93 atoms): 126 to 221 s each on 16 vCPUs (AMD EPYC).", "optB88-vdW single point on a slab in our DFT code, with a search for lower electronic states, 2 runs (90 to 93 atoms): 44 s each on 16 vCPUs (AMD EPYC).", "RPBE single point on a slab in our DFT code, with a search for lower electronic states, 2 runs (90 to 93 atoms): 29 to 57 s each on 16 vCPUs (AMD EPYC).", "searches for saddles and their ends with a learned potential, and not DFT (93 atoms): 23 s on one shared H100.", "rev-vdW-DF2 force constants of an adsorbate by finite differences in our DFT code (93 atoms): 298 s on 16 vCPUs (AMD EPYC)."]}